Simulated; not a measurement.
{"formula": "Cs2CdZnP2", "space_group": "Ibam", "property": "Bader charges", "method": {"name": "r²SCAN+rVV10, with Bader's analysis of the density", "program": "our DFT code", "known_error": "In our tests on over 100 crystals, our DFT code's and VASP's mean charges of an element differed by 0.01 e in the median, and by about 0.3 e at most, in perchlorates, where our DFT code's match a calculation with all the electrons."}, "notes": ["A Bader charge is not an oxidation state: in a salt it's usually smaller, and in an alloy it also counts how the atoms share the space.", "Our own script averages the atoms' charges, and gives any maximum of the density on a bond between two like atoms of a non-metal or metalloid to those atoms."], "caution": "The crystal's structure or ground state is in some doubt; see the notes after the results.", "structure": {"cell": {"a": 6.212, "b": 17.094, "c": 6.189}, "sites": [["Cs", "8j", 0.2424, 0.1761, 0], ["Cd", "4a", 0, 0, 0.25], ["Zn", "4b", 0.5, 0, 0.25], ["P", "8j", 0.2275, 0.4167, 0]], "relaxed_in": "r²SCAN+rVV10", "starting_structure": "a calculated one from the Alexandria database"}, "values": {"mean_charges_e": {"Cs": 0.69, "Cd": 0.52, "Zn": 0.61, "P": -1.25}, "mean_basin_volumes_Å3": {"Cs": 35.7, "Cd": 19.2, "Zn": 14.3, "P": 29.6}}, "ground_state": {"method": "r²SCAN+rVV10", "program": "our DFT code", "energy_above_hull_meV_per_atom": 23, "magnetic_order": "none"}, "notes_on_the_results": {"notes": ["The remaining notes are on the crystal's structure and ground state.", "In r²SCAN+rVV10, a gap as narrow as this crystal's is often half the real one, or less."]}, "run_times": {"this_property": ["Our DFT code, r²SCAN+rVV10 single point with Bader charges (12 atoms, 120 k-points): 37 s on 4 vCPUs (Intel Xeon)."]}}